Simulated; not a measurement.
{"series": "Hf0.5Zr0.5O2 with 2 Sn on cation sites and n uncompensated anion vacancies, in a cell of 32 formula units, stress-free", "what_changes": "the number n", "about": "These values are gathered from the members' own records, and the series may have further members that aren't given here. A pair of members is compared in the methods that have both. The methods disagree on it if two put it in opposite orders, each by more than any stated margin, and it's otherwise too close to tell if one is within that margin. Signs are counted likewise. A percentage is null where the mean size is within the margin. Agreement between methods doesn't show that they're right.", "quantities": [{"quantity": "the monoclinic (P2₁/c) phase's energy over the polar phase's, in meV per formula unit", "methods_and_checks": ["DFT, from structures that the learned potential PET-MAD proposed. Each semilocal functional has its own relaxations, and any other method is a single point on those of r²SCAN+rVV10. The nearest checks against measurements follow, for r²SCAN+rVV10. The tetragonal phase's energy over the monoclinic's at 0 K, against the heats of that change in hot HfO2 and ZrO2: 28% too high on 2 values (mark 30%); the change is 98% off. This missed our marks. Whether the dopants with which one lab found a high remanent polarisation (Y, La, Sr, Ba, Nd, Sm and Er) favour polar over monoclinic HfO2, at 6.25%, more than those with a low one (Al, Ga, In, Mg, Co and Ni): 42 of 42 pairs go the right way. This met our marks. The order within either group wasn't tested. Which way HfO2's phases move with more Y, Sr, Ba, Mg or Ce, against experiment: 5 of 6 go the right way. This met our marks. The wrong one is Mg's."], "members": [{"member": "n = 0 (Hf15Zr15Sn2O64)", "r²SCAN+rVV10": -34.3, "r²SCAN": -50.9, "PBEsol": -51.1, "LDA": -38.9, "HSE06": -61.2}, {"member": "n = 1 (Hf15Zr15Sn2O63)", "r²SCAN+rVV10": -25.0, "r²SCAN": -40.2, "PBEsol": -41.4, "LDA": -29.9, "HSE06": -50.2}, {"member": "n = 2 (Hf15Zr15Sn2O62)", "r²SCAN+rVV10": -20.1, "r²SCAN": -33.1, "PBEsol": -34.5, "LDA": -24.6, "HSE06": -41.8}], "agreement": {"margin": 2.0, "all methods": {"on_each_member's_sign": {"agree": 3, "disagree": 0}, "on_each_pair's_order": {"agree": 3, "disagree": 0}}, "r²SCAN against r²SCAN+rVV10": {"on_each_member's_sign": {"agree": 3, "disagree": 0}, "on_each_pair's_order": {"agree": 3, "disagree": 0}, "mean_difference": -14.9, "mean_absolute_difference_as_percent_of_the_mean_size": 56.4, "mean_absolute_difference_in_changes_between_members_as_percent_of_their_mean_size": 25.4}, "PBEsol against r²SCAN+rVV10": {"on_each_member's_sign": {"agree": 3, "disagree": 0}, "on_each_pair's_order": {"agree": 3, "disagree": 0}, "mean_difference": -15.9, "mean_absolute_difference_as_percent_of_the_mean_size": 59.9, "mean_absolute_difference_in_changes_between_members_as_percent_of_their_mean_size": 16.9}, "LDA against r²SCAN+rVV10": {"on_each_member's_sign": {"agree": 3, "disagree": 0}, "on_each_pair's_order": {"agree": 3, "disagree": 0}, "mean_difference": -4.67, "mean_absolute_difference_as_percent_of_the_mean_size": 17.6, "mean_absolute_difference_in_changes_between_members_as_percent_of_their_mean_size": 2.8}, "HSE06 against r²SCAN+rVV10": {"on_each_member's_sign": {"agree": 3, "disagree": 0}, "on_each_pair's_order": {"agree": 3, "disagree": 0}, "mean_difference": -24.6, "mean_absolute_difference_as_percent_of_the_mean_size": 92.9, "mean_absolute_difference_in_changes_between_members_as_percent_of_their_mean_size": 36.6}}}, {"quantity": "the tetragonal (P4₂/nmc) phase's energy over the polar phase's, in meV per formula unit", "methods_and_checks": ["DFT, from structures that the learned potential PET-MAD proposed. Each semilocal functional has its own relaxations, and any other method is a single point on those of r²SCAN+rVV10. The nearest checks against measurements follow, for r²SCAN+rVV10. The tetragonal phase's energy over the monoclinic's at 0 K, against the heats of that change in hot HfO2 and ZrO2: 28% too high on 2 values (mark 30%); the change is 98% off. This missed our marks. Whether the dopants with which one lab found a high remanent polarisation (Y, La, Sr, Ba, Nd, Sm and Er) favour polar over monoclinic HfO2, at 6.25%, more than those with a low one (Al, Ga, In, Mg, Co and Ni): 42 of 42 pairs go the right way. This met our marks. The order within either group wasn't tested. Which way HfO2's phases move with more Y, Sr, Ba, Mg or Ce, against experiment: 5 of 6 go the right way. This met our marks. The wrong one is Mg's."], "members": [{"member": "n = 0 (Hf15Zr15Sn2O64)", "note": "Its own record lists a doubt. Of the Hf and Zr that could have eight bonds in the tetragonal cell, fewer keep them in r²SCAN (60%) than in r²SCAN+rVV10 (100%). So that cell has distorted there, and part of the difference between the functionals is one of structure.", "r²SCAN+rVV10": 50.3, "PBEsol": 46.5, "LDA": 37.1, "HSE06": 48.4}, {"member": "n = 1 (Hf15Zr15Sn2O63)", "r²SCAN+rVV10": 38.0, "r²SCAN": 38.6, "PBEsol": 35.9, "LDA": 27.6, "HSE06": 35.6}, {"member": "n = 2 (Hf15Zr15Sn2O62)", "r²SCAN+rVV10": 29.1, "r²SCAN": 31.0, "PBEsol": 26.4, "LDA": 17.2, "HSE06": 27.7}]}, {"quantity": "the polar phase's gap, in eV", "methods_and_checks": ["DFT, from structures that the learned potential PET-MAD proposed. Each semilocal functional has its own relaxations, and any other method is a single point on those of r²SCAN+rVV10. The gap counts a defect's level. The nearest checks against measurements follow. The HSE06 gap, against a film of Hf0.5Zr0.5O2: 6% too high on 1 value (mark 10%). This met our marks."], "members": [{"member": "n = 0 (Hf15Zr15Sn2O64)", "r²SCAN+rVV10": 4.31, "r²SCAN": 4.3, "PBEsol": 3.64, "LDA": 3.69, "HSE06": 5.41}, {"member": "n = 1 (Hf15Zr15Sn2O63)", "r²SCAN+rVV10": 2.96, "r²SCAN": 2.98, "PBEsol": 2.5, "LDA": 2.49, "HSE06": 3.65}, {"member": "n = 2 (Hf15Zr15Sn2O62)", "r²SCAN+rVV10": 2.86, "r²SCAN": 2.86, "PBEsol": 2.44, "LDA": 2.44, "HSE06": 3.51}], "agreement": {"margin": 0.03, "all methods": {"on_each_member's_sign": {"agree": 3, "disagree": 0}, "on_each_pair's_order": {"agree": 3, "disagree": 0}}, "r²SCAN against r²SCAN+rVV10": {"on_each_member's_sign": {"agree": 3, "disagree": 0}, "on_each_pair's_order": {"agree": 3, "disagree": 0}, "mean_difference": 0.00333, "mean_absolute_difference_as_percent_of_the_mean_size": 0.3, "mean_absolute_difference_in_changes_between_members_as_percent_of_their_mean_size": 2.1}, "PBEsol against r²SCAN+rVV10": {"on_each_member's_sign": {"agree": 3, "disagree": 0}, "on_each_pair's_order": {"agree": 3, "disagree": 0}, "mean_difference": -0.517, "mean_absolute_difference_as_percent_of_the_mean_size": 15.3, "mean_absolute_difference_in_changes_between_members_as_percent_of_their_mean_size": 17.2}, "LDA against r²SCAN+rVV10": {"on_each_member's_sign": {"agree": 3, "disagree": 0}, "on_each_pair's_order": {"agree": 3, "disagree": 0}, "mean_difference": -0.503, "mean_absolute_difference_as_percent_of_the_mean_size": 14.9, "mean_absolute_difference_in_changes_between_members_as_percent_of_their_mean_size": 13.8}, "HSE06 against r²SCAN+rVV10": {"on_each_member's_sign": {"agree": 3, "disagree": 0}, "on_each_pair's_order": {"agree": 3, "disagree": 0}, "mean_difference": 0.813, "mean_absolute_difference_as_percent_of_the_mean_size": 24.1, "mean_absolute_difference_in_changes_between_members_as_percent_of_their_mean_size": 31.0}}}, {"quantity": "the barrier to uniform reversal by the tetragonal structure, in meV per formula unit", "methods_and_checks": ["DFT, from structures that the learned potential PET-MAD proposed. Each semilocal functional has its own relaxations, and any other method is a single point on those of r²SCAN+rVV10. A barrier is its top over the starting state, so it leaves out the larger climb from any lower structure on the way. Barriers have no measured values. The nearest checks against measurements follow, for r²SCAN+rVV10. The steepest slope of a uniform reversal's energy against its polarisation, on the route where it's least, against the coercive fields along c of (111) HfO2 films with Ce, Y or Zr: 7.7 times as large on 5 values (mark 50%). This missed our marks. Films switch by nuclei and moving walls."], "members": [{"member": "n = 0 (Hf15Zr15Sn2O64)", "r²SCAN+rVV10": 58.6, "r²SCAN": 57.7, "PBEsol": 54.5, "LDA": 53.7, "HSE06": 53.7}, {"member": "n = 1 (Hf15Zr15Sn2O63)", "r²SCAN+rVV10": 55.7, "r²SCAN": 55.5, "PBEsol": 54.7, "LDA": 51.1, "HSE06": 50.9}, {"member": "n = 2 (Hf15Zr15Sn2O62)", "r²SCAN+rVV10": 64.4, "r²SCAN": 61.3, "PBEsol": 62.3, "LDA": 63.1, "HSE06": 59.9}], "agreement": {"margin": 2.0, "all methods": {"on_each_member's_sign": {"agree": 3, "disagree": 0}, "on_each_pair's_order": {"agree": 2, "disagree": 0, "too_close_to_tell": 1}}, "r²SCAN against r²SCAN+rVV10": {"on_each_member's_sign": {"agree": 3, "disagree": 0}, "on_each_pair's_order": {"agree": 3, "disagree": 0}, "mean_difference": -1.4, "mean_absolute_difference_as_percent_of_the_mean_size": 2.4, "mean_absolute_difference_in_changes_between_members_as_percent_of_their_mean_size": 33.3}, "PBEsol against r²SCAN+rVV10": {"on_each_member's_sign": {"agree": 3, "disagree": 0}, "on_each_pair's_order": {"agree": 2, "disagree": 0, "too_close_to_tell": 1}, "mean_difference": -2.4, "mean_absolute_difference_as_percent_of_the_mean_size": 4.0, "mean_absolute_difference_in_changes_between_members_as_percent_of_their_mean_size": 35.6}, "LDA against r²SCAN+rVV10": {"on_each_member's_sign": {"agree": 3, "disagree": 0}, "on_each_pair's_order": {"agree": 3, "disagree": 0}, "mean_difference": -3.6, "mean_absolute_difference_as_percent_of_the_mean_size": 6.0, "mean_absolute_difference_in_changes_between_members_as_percent_of_their_mean_size": 41.4}, "HSE06 against r²SCAN+rVV10": {"on_each_member's_sign": {"agree": 3, "disagree": 0}, "on_each_pair's_order": {"agree": 3, "disagree": 0}, "mean_difference": -4.73, "mean_absolute_difference_as_percent_of_the_mean_size": 7.9, "mean_absolute_difference_in_changes_between_members_as_percent_of_their_mean_size": 4.6}}}, {"quantity": "the barrier to uniform reversal across the cation planes, in meV per formula unit", "methods_and_checks": ["DFT, from structures that the learned potential PET-MAD proposed. Each semilocal functional has its own relaxations, and any other method is a single point on those of r²SCAN+rVV10. A barrier is its top over the starting state, so it leaves out the larger climb from any lower structure on the way. Barriers have no measured values. The nearest checks against measurements follow, for r²SCAN+rVV10. The steepest slope of a uniform reversal's energy against its polarisation, on the route where it's least, against the coercive fields along c of (111) HfO2 films with Ce, Y or Zr: 7.7 times as large on 5 values (mark 50%). This missed our marks. Films switch by nuclei and moving walls."], "members": [{"member": "n = 0 (Hf15Zr15Sn2O64)", "r²SCAN+rVV10": 147.9, "r²SCAN": 162.0, "PBEsol": 151.6, "LDA": 147.1, "HSE06": 180.8}, {"member": "n = 1 (Hf15Zr15Sn2O63)", "r²SCAN+rVV10": 139.7, "r²SCAN": 152.9, "PBEsol": 142.6, "LDA": 138.3, "HSE06": 171.0}, {"member": "n = 2 (Hf15Zr15Sn2O62)", "r²SCAN+rVV10": 130.1, "r²SCAN": 142.3, "PBEsol": 130.4, "LDA": 125.9, "HSE06": 159.3}], "agreement": {"margin": 2.0, "all methods": {"on_each_member's_sign": {"agree": 3, "disagree": 0}, "on_each_pair's_order": {"agree": 3, "disagree": 0}}, "r²SCAN against r²SCAN+rVV10": {"on_each_member's_sign": {"agree": 3, "disagree": 0}, "on_each_pair's_order": {"agree": 3, "disagree": 0}, "mean_difference": 13.2, "mean_absolute_difference_as_percent_of_the_mean_size": 9.5, "mean_absolute_difference_in_changes_between_members_as_percent_of_their_mean_size": 10.7}, "PBEsol against r²SCAN+rVV10": {"on_each_member's_sign": {"agree": 3, "disagree": 0}, "on_each_pair's_order": {"agree": 3, "disagree": 0}, "mean_difference": 2.3, "mean_absolute_difference_as_percent_of_the_mean_size": 1.7, "mean_absolute_difference_in_changes_between_members_as_percent_of_their_mean_size": 19.1}, "LDA against r²SCAN+rVV10": {"on_each_member's_sign": {"agree": 3, "disagree": 0}, "on_each_pair's_order": {"agree": 3, "disagree": 0}, "mean_difference": -2.13, "mean_absolute_difference_as_percent_of_the_mean_size": 1.5, "mean_absolute_difference_in_changes_between_members_as_percent_of_their_mean_size": 19.1}, "HSE06 against r²SCAN+rVV10": {"on_each_member's_sign": {"agree": 3, "disagree": 0}, "on_each_pair's_order": {"agree": 3, "disagree": 0}, "mean_difference": 31.1, "mean_absolute_difference_as_percent_of_the_mean_size": 22.4, "mean_absolute_difference_in_changes_between_members_as_percent_of_their_mean_size": 20.8}}}, {"quantity": "the barrier on the lowest free path found, in meV per formula unit", "methods_and_checks": ["DFT, from structures that the learned potential PET-MAD proposed. Each semilocal functional has its own relaxations, and any other method is a single point on those of r²SCAN+rVV10. A barrier is its top over the starting state, so it leaves out the larger climb from any lower structure on the way. On a free path the rows of atoms needn't reverse in step, so its barrier depends on the cell's size. The main method is r²SCAN+rVV10. The other methods have only the saddle that is highest in the main one. Barriers have no measured values. The nearest checks against measurements follow, for r²SCAN+rVV10. The steepest slope of a uniform reversal's energy against its polarisation, on the route where it's least, against the coercive fields along c of (111) HfO2 films with Ce, Y or Zr: 7.7 times as large on 5 values (mark 50%). This missed our marks. Films switch by nuclei and moving walls."], "members": [{"member": "n = 0 (Hf15Zr15Sn2O64)", "r²SCAN+rVV10": 56.4, "PBEsol": 56.0, "LDA": 55.3}, {"member": "n = 1 (Hf15Zr15Sn2O63)", "r²SCAN+rVV10": 46.3, "r²SCAN": 44.7, "PBEsol": 43.8, "LDA": 42.3, "HSE06": 41.6}, {"member": "n = 2 (Hf15Zr15Sn2O62)", "r²SCAN+rVV10": 35.9, "r²SCAN": 42.0, "PBEsol": 35.6, "LDA": 32.7, "HSE06": 48.8}]}, {"quantity": "the polarisation that reverses by the tetragonal structure, in μC/cm²", "methods_and_checks": ["DFT, from structures that the learned potential PET-MAD proposed. Each semilocal functional has its own relaxations, and any other method is a single point on those of r²SCAN+rVV10. The nearest checks against measurements follow, for r²SCAN+rVV10. The polarisation by the tetragonal route, against spontaneous ones inferred from Y-doped HfO2 films: 12% off on 3 values (mark 20%). This met our marks. That polarisation, against √3 times the remanent one of (111) HfO2 films with Ce, Y or Zr: 2.1 times as large on 5 values (mark 20%); the changes are 46% off; 2 of 2 go the right way. This missed our marks. A remanent value counts only the part of a film that is polar and switches."], "members": [{"member": "n = 0 (Hf15Zr15Sn2O64)", "r²SCAN+rVV10": 52.2, "r²SCAN": 49.7, "PBEsol": 52.8, "LDA": 55.3}, {"member": "n = 1 (Hf15Zr15Sn2O63)", "r²SCAN+rVV10": 48.4, "r²SCAN": 45.8, "PBEsol": 49.0, "LDA": 51.5}, {"member": "n = 2 (Hf15Zr15Sn2O62)", "r²SCAN+rVV10": 44.0, "r²SCAN": 41.6, "PBEsol": 44.8, "LDA": 47.2}], "agreement": {"margin": 0.3, "all methods": {"on_each_member's_sign": {"agree": 3, "disagree": 0}, "on_each_pair's_order": {"agree": 3, "disagree": 0}}, "r²SCAN against r²SCAN+rVV10": {"on_each_member's_sign": {"agree": 3, "disagree": 0}, "on_each_pair's_order": {"agree": 3, "disagree": 0}, "mean_difference": -2.5, "mean_absolute_difference_as_percent_of_the_mean_size": 5.2, "mean_absolute_difference_in_changes_between_members_as_percent_of_their_mean_size": 2.4}, "PBEsol against r²SCAN+rVV10": {"on_each_member's_sign": {"agree": 3, "disagree": 0}, "on_each_pair's_order": {"agree": 3, "disagree": 0}, "mean_difference": 0.667, "mean_absolute_difference_as_percent_of_the_mean_size": 1.4, "mean_absolute_difference_in_changes_between_members_as_percent_of_their_mean_size": 2.4}, "LDA against r²SCAN+rVV10": {"on_each_member's_sign": {"agree": 3, "disagree": 0}, "on_each_pair's_order": {"agree": 3, "disagree": 0}, "mean_difference": 3.13, "mean_absolute_difference_as_percent_of_the_mean_size": 6.5, "mean_absolute_difference_in_changes_between_members_as_percent_of_their_mean_size": 1.2}}}, {"quantity": "the polarisation that reverses across the cation planes, in μC/cm²", "methods_and_checks": ["DFT, from structures that the learned potential PET-MAD proposed. Each semilocal functional has its own relaxations, and any other method is a single point on those of r²SCAN+rVV10. The nearest checks against measurements follow, for r²SCAN+rVV10. The polarisation by the tetragonal route, against spontaneous ones inferred from Y-doped HfO2 films: 12% off on 3 values (mark 20%). This met our marks. That polarisation, against √3 times the remanent one of (111) HfO2 films with Ce, Y or Zr: 2.1 times as large on 5 values (mark 20%); the changes are 46% off; 2 of 2 go the right way. This missed our marks. A remanent value counts only the part of a film that is polar and switches."], "members": [{"member": "n = 0 (Hf15Zr15Sn2O64)", "r²SCAN+rVV10": 69.0, "r²SCAN": 70.8, "PBEsol": 68.6}, {"member": "n = 1 (Hf15Zr15Sn2O63)", "r²SCAN+rVV10": 67.6, "r²SCAN": 69.3, "PBEsol": 67.2, "LDA": 66.8}, {"member": "n = 2 (Hf15Zr15Sn2O62)", "r²SCAN+rVV10": 66.2, "r²SCAN": 67.8, "PBEsol": 65.7, "LDA": 65.3}]}]}